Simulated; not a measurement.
{"formula": "CsNa3Pb4Cl12", "space_group": "Im-3", "property": "relaxed structure and formation energy", "method": {"name": "r²SCAN+rVV10", "program": "dft"}, "notes": ["A learned potential took the relaxation's first steps, and DFT finished it. No distortion of lower symmetry was looked for, except any that an order of spins or orbitals brings, so the crystal may be unstable against one.", "The values with spin–orbit coupling rest on a further run, with no atom moved. All the others leave it out. In our tests on four compounds of Pb, formation energies lay 0.12 eV per atom below measured enthalpies on average without the coupling, and 0.03 below with it.", "The hull is built from a list of measured and predicted phases of these elements, in the same method. Most of those were relaxed by a learned potential and then loosely by DFT, which in a few left the potential's cell as it was.", "Without spin–orbit coupling, which lowers free atoms of Tl, Pb, Bi and Po, the cohesive energy is too high.", "The formation energy is relative to bcc Cs, bcc Na, fcc Pb and Cl₂ molecules.", "Our list of phases has no other structure of this formula, so none was compared.", "Without spin–orbit coupling, the gap in r²SCAN+rVV10 of a halide of Tl or Pb is typically about 10% too narrow.", "With spin–orbit coupling a gap in r²SCAN+rVV10 is usually too narrow, so it needn't be nearer the real one than the gap without."], "structure": {"cell": {"a": 10.666}, "sites": [["Cs", "2a", 0, 0, 0], ["Na", "6b", 0, 0.5, 0.5], ["Pb", "8c", 0.25, 0.25, 0.25], ["Cl", "24g", 0, 0.1736, 0.3114]], "relaxed_in": "r²SCAN+rVV10", "before_relaxation": {"source": "a calculated one from the Alexandria database", "space_group": "Im-3", "cell": {"a": 10.841}, "sites": [["Cs", "2a", 0, 0, 0], ["Na", "6b", 0, 0.5, 0.5], ["Pb", "8c", 0.25, 0.25, 0.25], ["Cl", "24g", 0, 0.1749, 0.3109]]}}, "values": {"formation_energy_eV_per_atom": -1.698, "energy_above_hull_meV_per_atom": 69, "cohesive_energy_eV_per_atom": 3.31, "band_gap_eV": 3.38, "gap_is_direct": true, "least_direct_gap_eV": 3.38, "density_g_per_cm3": 3.99, "volume_Å3_per_atom": 30.34, "magnetic_order": "none", "formation_energy_with_spin_orbit_eV_per_atom": -1.635, "band_gap_with_spin_orbit_eV": 2.2, "least_direct_gap_with_spin_orbit_eV": 2.2, "dimensions_of_bonding": 3, "is_polar": false, "nearest_neighbours_Å": {"Na–Cl": 2.73, "Pb–Cl": 2.86, "Cs–Cl": 3.8}, "neighbours": {"Cs": "12 Cl at 3.80 Å [CsCl₁₂ icosahedron]", "Na": "4 Cl at 2.73 Å [NaCl₄ square, angles 85 to 95°]", "Pb": "6 Cl at 2.86 Å [PbCl₆ octahedron]", "Cl": "1 Na at 2.73 Å, 2 Pb at 2.86 Å and 1 Cs at 3.80 Å"}, "lowest_mixture_of_other_formulas": [{"formula": "CsPb2Cl5", "space_group": "I4/mcm", "share_of_atoms": 0.4, "formation_energy_eV_per_atom": -1.71, "structure_is_from": "the Materials Project"}, {"formula": "NaCl", "space_group": "Fm-3m", "share_of_atoms": 0.3, "formation_energy_eV_per_atom": -2.147, "structure_is_from": "the Materials Project"}, {"formula": "PbCl2", "space_group": "Pnma", "share_of_atoms": 0.3, "formation_energy_eV_per_atom": -1.464, "structure_is_from": "the Materials Project"}], "energy_above_that_mixture_meV_per_atom": 69}, "notes_on_the_results": {"notes": ["Through its 4 Cl, Na shares corners with 8 Pb. Through its 6 Cl, Pb shares corners with 6 Na and 6 Pb (Pb–Cl–Pb 137°). That count leaves out Cs.", "No moments survive from a start with parallel spins.", "The band gap is direct, at H."], "on_the_method": {"known_error": "On compounds with a large volume per atom in our tests, it missed measured formation enthalpies by 0.06 eV per atom and volumes by 1.7% on average. Its competing phases and elements may have used any of our builds. Put on one zero, their energies agreed within 0.13 meV per atom in nine of ten, but about one magnetic run in fifty ended in another state."}}, "run_times": {"relaxation_and_ground_state": ["The learned potential PET-MAD, first guess at the structure, which DFT may not use (20 atoms): 12 s on 4 vCPUs (Intel Xeon).", "r²SCAN+rVV10 single point, 3 runs (20 atoms): from 11 s (3×3×3 k-mesh) to 26 s (3×3×3 k-mesh, spin-polarised) on 4 vCPUs (Intel Xeon), summing to 62 s.", "r²SCAN+rVV10 relaxation (20 atoms, 3×3×3 k-mesh, 5 steps): 9 s on 16 vCPUs (Intel Xeon).", "r²SCAN+rVV10 single point with band energies, 2 runs (20 atoms, 3×3×3 k-mesh): 7 s (bands at 13 k-points) and 15 s (bands at 25 k-points) on 16 vCPUs (Intel Xeon).", "r²SCAN+rVV10+SOC single point with band energies, 2 runs (20 atoms, 3×3×3 k-mesh): 17 s (bands at 5 k-points) and 38 s (with a search for the band edges over many further k-points) on 16 vCPUs (Intel Xeon).", "Together these used 28 vCPU-minutes."]}}